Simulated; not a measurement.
{"reaction": "GeI4 + NH3 → GeI3(NH2) + HI", "what": "Exchange of I in germanium tetraiodide with NH3, in the gas", "ligands": {"NH2": "amido"}, "about": "Each species is calculated as one uncharged molecule in vacuum, in its lowest form found, whatever its form in a real solid, liquid or vapour. Molecules are chosen to fill series, and some have never been made.", "series": ["Exchange of I in MI4 with NH3, in the gas", "Exchange of X in GeX4 with NH3, in the gas", "Exchange of I in GeI4 with a co-reactant, in the gas"], "method": {"program": "Our DFT code, in Gaussian basis sets, with all electrons and scalar relativity (X2C).", "structures": "Shapes, conformers and spins were searched with the learned potential OrbMol-v2. The lowest few of each spin were then relaxed in PBE0-D3(BJ), which also gave the harmonic vibrations. That used x2c-TZVPPall on C and H, and the energies' basis on other atoms.", "energies": "Single points on those structures, each with a search for lower electronic states, in x2c-TZVPPall (quadruple zeta from K on) with added diffuse functions, and with no counterpoise correction. Open shells are unrestricted, and so is a singlet where that lowers it. Each species has the spin that is lowest in ωB97M-V, which is the main method. ωB97M(2) is a double hybrid.", "CCSD(T)": "On restricted Hartree–Fock orbitals, in x2c-TZVPPall, plus MP2's change on going to x2c-QZVPPall with added diffuse functions. Hf to Hg instead have cc-pwCVTZ-PP and cc-pwCVQZ-PP, with core potentials. The valence is correlated, with any shells just under it, and the rest is frozen. It isn't extrapolated to a complete basis.", "ωB97M-V in PySCF": "A repeat in a second code, PySCF, on the same structures, in def2-TZVPPD, which has core potentials beyond Kr and otherwise no relativity.", "thermal_terms": "An ideal gas at 1 bar, of rigid rotors with PBE0-D3(BJ)'s unscaled harmonic vibrations. The entropy of modes under about 100 cm⁻¹ is damped by Grimme's formula. Only one conformer counts, so entropies and free energies of floppy molecules are rough. All the methods share these terms, and the spin–orbit shift.", "charges_and_bond_orders": "Intrinsic charges and spin populations come from our DFT code's own form of intrinsic atomic orbitals, and bond orders are Wiberg–Mayer indices in similar orbitals.", "spin_orbit_coupling": "Its shift is that of self-consistent two-component PBE0, in a triple-zeta basis with spin–orbit core potentials on heavy atoms. A light degenerate radical has its first-order lowering instead, and a free F, Cl or Br atom has its hydride's shift plus that lowering (an atom's from our DFT code's built-in PBE atom)."}, "check_against_measurements": "This reaction counts as unchecked, as the check had too few cases like it. On 30 measured exchange enthalpies (nearly all the mean, per ligand, of replacing all of a centre's halides, methyls or hydrides with HF or water), ωB97M-V is off by a mean of 5 kJ/mol (11%), and passes the marks that were set beforehand.", "check_of_the_search": "Of 139 random reactions that were searched again, with 2.5 times the effort and other random starts, 0 of 263 species and 2 of 32 saddles came out over 4 kJ/mol lower. The largest fall in a barrier was 41 kJ/mol (13%). The reaction enthalpies moved by a mean of 0.1 kJ/mol (0.04%). That leaves out 1 whose repeat hadn't ended.", "products_less_reactants": {"enthalpy_at_298_K_kJ_per_mol": {"ωB97M-V": 59.4, "PBE0-D3(BJ)": 67.5, "r²SCAN-D4": 60.7, "ωB97M(2)": 62.0, "CCSD(T)": 59.9, "ωB97M-V in PySCF": 57.5}, "agreement": "The 6 values agree on its sign. They span 10 kJ/mol, or 17% of ωB97M-V's.", "its_parts_kJ_per_mol": {"ωB97M-V electronic energy": 67.3, "spin–orbit shift": 3.5, "PBE0-D3(BJ) zero-point energy": -10.2, "heating to 298 K": -1.2}, "PBE0-D3(BJ)_entropy_at_298_K_J_per_mol_K": 25, "ωB97M-V_Gibbs_energy_at_1_bar_kJ_per_mol": {"298 K": 52, "500 K": 45, "700 K": 37}, "D3(BJ)_dispersion's_part_of_PBE0's_value_kJ_per_mol": 3.8}, "barrier": {"path": "One step, in the reactant's spin, in which one molecule of the co-reactant binds to the centre, and passes a hydrogen to the leaving ligand's donor atom. No other mechanism was searched, and one may be faster. Any complex of the two reactants isn't calculated here. Where a Lewis acid meets a base such as NH3 or H2O, the barrier from their complex can be higher by 100 kJ/mol or more.", "no_result": "In 48 tries the learned potential OrbMol-v2 found no saddle point that joins these reactants and products. That doesn't show that there is none."}, "species": [{"species": "GeI4", "name": "germanium tetraiodide", "formula": "GeI4", "spin": "singlet", "starts_relaxed": {"by the learned potential": 16, "by DFT, until clearly higher": 3}, "in_PBE0-D3(BJ)": {"bonds_to_the_centre": [{"ligand": "I", "count": 4, "distances_Å": {"Ge–I": 2.504}, "bond_order": 0.94, "relaxed_force_constant_N_per_m": 165, "ligand's_intrinsic_charge_e": -0.09}], "angles_degrees": {"I–Ge–I": [109, 110]}, "centre's_charge_e": {"intrinsic": 0.35, "Bader": 1.04}, "dipole_moment_D": 0.0, "highest_filled_level_eV": -7.8, "orbital_gap_eV": 4.25, "zero_point_energy_kJ_per_mol": 7.8, "entropy_at_298_K_J_per_mol_K": 414, "strongest_harmonic_infrared_bands_[cm⁻¹,km/mol]": [[268, 124]], "atoms_Å": "Ge 0.000 0.000 0.000; I 0.597 -2.428 0.134; I 0.102 0.754 -2.386; I 1.618 1.335 1.367; I -2.318 0.341 0.883"}}, {"species": "NH3", "name": "ammonia", "formula": "H3N", "smiles": "N", "spin": "singlet"}, {"species": "GeI3(NH2)", "name": "aminotriiodogermane", "formula": "H2GeI3N", "spin": "singlet", "starts_relaxed": {"by the learned potential": 24, "by DFT, until clearly higher": 4}, "in_PBE0-D3(BJ)": {"bonds_to_the_centre": [{"ligand": "I", "count": 1, "distances_Å": {"Ge–I": 2.526}, "bond_order": 0.88, "relaxed_force_constant_N_per_m": 154, "ligand's_intrinsic_charge_e": -0.15}, {"ligand": "I", "count": 2, "distances_Å": {"Ge–I": 2.499}, "bond_order": 0.95, "relaxed_force_constant_N_per_m": 171, "ligand's_intrinsic_charge_e": -0.11}, {"ligand": "NH2", "count": 1, "distances_Å": {"Ge–N": 1.815}, "bond_order": 0.91, "relaxed_force_constant_N_per_m": 322, "ligand's_intrinsic_charge_e": -0.26}], "angles_degrees": {"I–Ge–I": [109, 112], "I–Ge–N": [107, 114]}, "centre's_charge_e": {"intrinsic": 0.64, "Bader": 1.38}, "dipole_moment_D": 1.59, "highest_filled_level_eV": -7.61, "orbital_gap_eV": 4.82, "zero_point_energy_kJ_per_mol": 74.1, "entropy_at_298_K_J_per_mol_K": 425, "strongest_harmonic_infrared_bands_[cm⁻¹,km/mol]": [[262, 49], [275, 62], [582, 185], [1558, 30], [3538, 34]], "atoms_Å": "Ge 0.000 0.000 0.000; I 2.147 -0.660 1.154; I -0.307 -1.459 -2.005; I 0.137 2.419 -0.613; N -1.490 -0.194 1.018; H -1.651 -1.154 1.296; H -1.479 0.395 1.841"}}, {"species": "HI", "name": "hydrogen iodide", "formula": "HI", "smiles": "I", "spin": "singlet"}], "run_times": ["search over shapes, conformers and spins, with the learned potential OrbMol-v2, 4 runs (2 to 7 atoms): 10 to 33 s each on 4 vCPUs (AMD EPYC, Intel Xeon).", "PBE0-D3(BJ) relaxations and vibrations, in our DFT code, 2 runs (5 to 7 atoms): 442 to 816 s each on 8 vCPUs (AMD EPYC).", "single points in four functionals, with PBE0's charges and bond orders, in our DFT code, 2 runs (5 to 7 atoms): 62 to 116 s each on 8 vCPUs (AMD EPYC).", "PBE0-D3(BJ) relaxations and vibrations, in our DFT code, 2 runs (2 to 4 atoms): 7 to 9 s each on 4 vCPUs (AMD EPYC).", "single points in four functionals, with PBE0's charges and bond orders, in our DFT code, 2 runs (2 to 4 atoms): 8 to 15 s each on 4 vCPUs (AMD EPYC).", "PBE0 single points without and with spin–orbit coupling, in our DFT code, 4 runs (2 to 7 atoms): 3 to 24 s each on 4 vCPUs (AMD EPYC).", "CCSD(T) in a triple-zeta basis, and MP2 in a quadruple-zeta one, in our DFT code, 2 runs (5 to 7 atoms): 100 to 105 s each on 16 vCPUs (AMD EPYC).", "CCSD(T) in a triple-zeta basis, and MP2 in a quadruple-zeta one, in our DFT code, 2 runs (2 to 4 atoms): 3 s each on 4 vCPUs (AMD EPYC).", "search for the saddle point, with the learned potential OrbMol-v2 (9 atoms): 142 s on 4 vCPUs (AMD EPYC)."]}